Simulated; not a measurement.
{"material": "Si₀.₀₃₁₂₅Ge₀.₉₆₈₇₅/Si₀.₂₈₁₂₅Ge₀.₇₁₈₇₅ on Ge(110)", "family": "junctions of silicon, germanium and tin", "design": {"substrate": "Ge", "face": "110", "first": "Si0.03125Ge0.96875", "second": "Si0.28125Ge0.71875"}, "junction": "Si₀.₀₃₁₂₅Ge₀.₉₆₈₇₅/Si₀.₂₈₁₂₅Ge₀.₇₁₈₇₅ on Ge(110)", "substrate": "Ge", "face": "110", "method": "VASP. Each layer is strained to the substrate's lattice and relaxed in r²SCAN+rVV10. Its band edges are HSE06's, plus the shift that spin–orbit coupling gives the valence edge in r²SCAN. A superlattice of the two, relaxed in r²SCAN, lines them up. An alloy's conduction edge is the centre of its lowest unfolded valley. Its valence edge comes from the centre of its cell's three top levels, split again by the standard three-band formula, with its parents' calculated splitting under this strain and the cell's own strength of spin–orbit coupling.", "check_against_measurements": {"summary": "Against 19 measured junctions on (001), the barrier for holes missed by 0.10 eV on average, which passed narrowly. Most were measured by only one laboratory each, 17 have pure silicon as one side, and only three differ in tin, by up to 10%. The four barriers for electrons all join silicon to alloys with at most 35% germanium, so those in germanium-rich or tin alloys are unchecked, as are junctions of germanium with its tin alloys, the (110) face and the gaps.", "properties": {"barrier for holes": {"bar": "met", "least_change_taken_as_resolved": "0.2 eV"}, "barrier for electrons": {"bar": "missed, with only four measured junctions against the six needed, though those were 0.05 eV off on average", "least_change_taken_as_resolved": "0.2 eV"}}}, "limits": "The atoms are at rest and the interfaces abrupt. Each layer is taken as coherent and uniform, whether or not it could be grown so. This method's gaps are mostly too small, by up to about 0.3 eV in cubic III–V compounds, 0.5 in cubic II–VI ones and 0.9 in ZnO, so it can close a narrow gap that is really open. Against the centre of the top levels in cells of 256 atoms, in r²SCAN without spin–orbit coupling, an alloy's valence edge was mostly within 0.04 eV, but up to 0.12 too low in alloys of very unlike anions, whose highest, partly localised level lay up to 0.18 above it. The small cell also mixes the valleys, so the conduction edge can lie 0.3 eV above the cell's lowest level, and is then uncertain by about 0.1.", "definition": "A barrier is the step in energy that a carrier meets in passing from the first layer into the second, as the mean of the superlattice's two interfaces. For electrons it is the second layer's conduction edge less the first's, and for holes the first layer's valence edge less the second's.", "barriers_eV": {"HSE06": {"electrons": -0.012, "holes": 0.123}, "HSE06 with spin–orbit coupling": {"electrons": -0.012, "holes": 0.166}}, "alignment_as_calculated": "of type II, with electrons in the second layer and holes in the first, whose edges lie 0.71 eV apart, though its smaller barrier is near enough to zero for the method's error to change the type", "first_layer": {"material": "Si0.03125Ge0.96875", "cell": "one special quasirandom structure of 32 atoms", "unstrained_a_by_Vegards_law_A": 5.643, "mean_strain_in_plane_percent": 0.12, "strain_along_growth_axis_percent": -0.03, "mean_tensile_stress_in_plane_GPa": 0.3, "mean_bond_lengths_A": {"Ge–Ge": 2.448, "Si–Ge": 2.41}, "band_gap_eV": {"HSE06": 0.812, "HSE06 with spin–orbit coupling": 0.724}, "HSE06_valleys_above_conduction_edge_eV": {"L": [0.0, 0.0, 0.02, 0.02], "Γ": [0.15], "Δ": [0.22, 0.22, 0.22], "X": [0.4, 0.4, 0.39]}, "splitting_of_top_two_valence_bands_from_its_parents_under_this_strain_eV": 0.01, "small_cells_own_highest_level_above_the_valence_edge_eV": -0.0, "structure_before_relaxing": {"cell_A": [[7.99, 0.0, 0.0], [0.0, 11.3, 0.0], [0.0, 0.0, 7.974]], "symbols": ["Si", "Ge", "Ge", "Ge", "Ge", "Ge", "Ge", "Ge", "Ge", "Ge", "Ge", "Ge", "Ge", "Ge", "Ge", "Ge", "Ge", "Ge", "Ge", "Ge", "Ge", "Ge", "Ge", "Ge", "Ge", "Ge", "Ge", "Ge", "Ge", "Ge", "Ge", "Ge"], "positions_A": [[0.0, 0.0, 0.997], [0.0, 1.412, 2.99], [1.998, 2.825, 2.99], [1.998, 4.238, 0.997], [0.0, 0.0, 4.984], [0.0, 1.412, 6.978], [1.998, 2.825, 6.978], [1.998, 4.238, 4.984], [0.0, 5.65, 0.997], [0.0, 7.062, 2.99], [1.998, 8.475, 2.99], [1.998, 9.888, 0.997], [0.0, 5.65, 4.984], [0.0, 7.062, 6.978], [1.998, 8.475, 6.978], [1.998, 9.888, 4.984], [3.995, 0.0, 0.997], [3.995, 1.412, 2.99], [5.993, 2.825, 2.99], [5.993, 4.238, 0.997], [3.995, 0.0, 4.984], [3.995, 1.412, 6.978], [5.993, 2.825, 6.978], [5.993, 4.238, 4.984], [3.995, 5.65, 0.997], [3.995, 7.062, 2.99], [5.993, 8.475, 2.99], [5.993, 9.888, 0.997], [3.995, 5.65, 4.984], [3.995, 7.062, 6.978], [5.993, 8.475, 6.978], [5.993, 9.888, 4.984]]}, "structure_after_relaxing": {"cell_A": [[7.99, 0.0, 0.0], [0.0, 11.3, 0.0], [0.0, 0.0, 7.978]], "symbols": ["Si", "Ge", "Ge", "Ge", "Ge", "Ge", "Ge", "Ge", "Ge", "Ge", "Ge", "Ge", "Ge", "Ge", "Ge", "Ge", "Ge", "Ge", "Ge", "Ge", "Ge", "Ge", "Ge", "Ge", "Ge", "Ge", "Ge", "Ge", "Ge", "Ge", "Ge", "Ge"], "positions_A": [[-0.0, -0.001, 0.997], [0.0, 1.39, 2.965], [1.993, 2.818, 2.988], [1.998, 4.238, 0.997], [0.0, -0.001, 4.986], [-0.0, 1.39, 7.008], [1.993, 2.818, 6.985], [1.993, 4.231, 4.986], [0.0, 5.649, 0.997], [0.0, 7.063, 2.992], [1.993, 8.481, 2.988], [1.971, 9.91, 0.997], [0.0, 5.649, 4.986], [0.0, 7.063, 6.981], [1.993, 8.481, 6.985], [1.997, 9.888, 4.986], [3.995, -0.0, 0.997], [3.995, 1.414, 2.991], [5.997, 2.818, 2.988], [5.993, 4.238, 0.997], [3.995, -0.0, 4.986], [3.995, 1.414, 6.981], [5.997, 2.818, 6.985], [5.998, 4.231, 4.986], [3.995, 5.65, 0.997], [3.995, 7.07, 2.987], [5.997, 8.481, 2.988], [6.02, 9.91, 0.997], [3.995, 5.649, 4.986], [3.995, 7.07, 6.985], [5.997, 8.481, 6.985], [5.993, 9.888, 4.986]]}}, "second_layer": {"material": "Si0.28125Ge0.71875", "cell": "one special quasirandom structure of 32 atoms", "unstrained_a_by_Vegards_law_A": 5.589, "mean_strain_in_plane_percent": 1.09, "strain_along_growth_axis_percent": -0.62, "mean_tensile_stress_in_plane_GPa": 2.2, "mean_bond_lengths_A": {"Ge–Ge": 2.456, "Si–Ge": 2.414, "Si–Si": 2.381}, "band_gap_eV": {"HSE06": 0.923, "HSE06 with spin–orbit coupling": 0.878}, "HSE06_valleys_above_conduction_edge_eV": {"L": [0.0, 0.01, 0.16, 0.17], "Δ": [0.04, 0.03, 0.06], "X": [0.18, 0.14, 0.12], "Γ": [0.58]}, "splitting_of_top_two_valence_bands_from_its_parents_under_this_strain_eV": 0.1, "small_cells_own_highest_level_above_the_valence_edge_eV": 0.014, "structure_before_relaxing": {"cell_A": [[7.99, 0.0, 0.0], [0.0, 11.3, 0.0], [0.0, 0.0, 7.853]], "symbols": ["Si", "Si", "Si", "Ge", "Ge", "Si", "Ge", "Ge", "Ge", "Si", "Ge", "Ge", "Ge", "Ge", "Ge", "Ge", "Ge", "Ge", "Ge", "Si", "Si", "Ge", "Ge", "Ge", "Ge", "Ge", "Ge", "Si", "Ge", "Ge", "Ge", "Si"], "positions_A": [[0.0, 0.0, 0.982], [0.0, 1.412, 2.945], [1.998, 2.825, 2.945], [1.998, 4.238, 0.982], [0.0, 0.0, 4.908], [0.0, 1.412, 6.871], [1.998, 2.825, 6.871], [1.998, 4.238, 4.908], [0.0, 5.65, 0.982], [0.0, 7.062, 2.945], [1.998, 8.475, 2.945], [1.998, 9.888, 0.982], [0.0, 5.65, 4.908], [0.0, 7.062, 6.871], [1.998, 8.475, 6.871], [1.998, 9.888, 4.908], [3.995, 0.0, 0.982], [3.995, 1.412, 2.945], [5.993, 2.825, 2.945], [5.993, 4.238, 0.982], [3.995, 0.0, 4.908], [3.995, 1.412, 6.871], [5.993, 2.825, 6.871], [5.993, 4.238, 4.908], [3.995, 5.65, 0.982], [3.995, 7.062, 2.945], [5.993, 8.475, 2.945], [5.993, 9.888, 0.982], [3.995, 5.65, 4.908], [3.995, 7.062, 6.871], [5.993, 8.475, 6.871], [5.993, 9.888, 4.908]]}, "structure_after_relaxing": {"cell_A": [[7.99, 0.0, 0.0], [0.0, 11.3, 0.0], [0.0, 0.0, 7.855]], "symbols": ["Si", "Si", "Si", "Ge", "Ge", "Si", "Ge", "Ge", "Ge", "Si", "Ge", "Ge", "Ge", "Ge", "Ge", "Ge", "Ge", "Ge", "Ge", "Si", "Si", "Ge", "Ge", "Ge", "Ge", "Ge", "Ge", "Si", "Ge", "Ge", "Ge", "Si"], "positions_A": [[-0.023, 0.023, 0.986], [0.013, 1.413, 2.918], [1.969, 2.776, 2.944], [1.988, 4.209, 1.011], [-0.027, 0.028, 4.905], [-0.011, 1.39, 6.901], [1.967, 2.777, 6.874], [1.979, 4.208, 4.879], [-0.03, 5.645, 1.012], [-0.012, 7.08, 2.945], [1.967, 8.457, 2.94], [1.959, 9.921, 0.986], [-0.002, 5.668, 4.879], [-0.009, 7.078, 6.873], [1.994, 8.481, 6.877], [2.015, 9.92, 4.904], [4.019, -0.029, 0.992], [3.978, 1.414, 2.967], [6.02, 2.808, 2.919], [6.001, 4.23, 0.987], [4.023, -0.019, 4.899], [4.009, 1.388, 6.851], [6.026, 2.813, 6.901], [6.009, 4.232, 4.905], [4.023, 5.607, 0.986], [4.008, 7.079, 2.936], [6.025, 8.51, 2.946], [6.03, 9.927, 0.992], [3.995, 5.632, 4.905], [4.005, 7.074, 6.882], [5.997, 8.536, 6.873], [5.979, 9.928, 4.899]]}}, "superlattice_before_relaxing": {"cell_A": [[7.99, 0.0, 0.0], [0.0, 11.3, 0.0], [0.0, 0.0, 31.665]], "symbols": ["Si", "Ge", "Ge", "Ge", "Ge", "Ge", "Ge", "Ge", "Ge", "Ge", "Ge", "Ge", "Ge", "Ge", "Ge", "Ge", "Ge", "Ge", "Ge", "Ge", "Ge", "Ge", "Ge", "Ge", "Ge", "Ge", "Ge", "Ge", "Ge", "Ge", "Ge", "Ge", "Si", "Ge", "Ge", "Ge", "Ge", "Ge", "Ge", "Ge", "Ge", "Ge", "Ge", "Ge", "Ge", "Ge", "Ge", "Ge", "Ge", "Ge", "Ge", "Ge", "Ge", "Ge", "Ge", "Ge", "Ge", "Ge", "Ge", "Ge", "Ge", "Ge", "Ge", "Ge", "Si", "Si", "Si", "Ge", "Ge", "Si", "Ge", "Ge", "Ge", "Si", "Ge", "Ge", "Ge", "Ge", "Ge", "Ge", "Ge", "Ge", "Ge", "Si", "Si", "Ge", "Ge", "Ge", "Ge", "Ge", "Ge", "Si", "Ge", "Ge", "Ge", "Si", "Si", "Si", "Si", "Ge", "Ge", "Si", "Ge", "Ge", "Ge", "Si", "Ge", "Ge", "Ge", "Ge", "Ge", "Ge", "Ge", "Ge", "Ge", "Si", "Si", "Ge", "Ge", "Ge", "Ge", "Ge", "Ge", "Si", "Ge", "Ge", "Ge", "Si"], "positions_A": [[7.99, 11.299, 0.997], [0.0, 1.39, 2.965], [1.993, 2.818, 2.988], [1.998, 4.238, 0.997], [0.0, 11.299, 4.986], [0.0, 1.39, 7.008], [1.993, 2.818, 6.985], [1.993, 4.231, 4.986], [0.0, 5.649, 0.997], [0.0, 7.063, 2.992], [1.993, 8.481, 2.988], [1.971, 9.91, 0.997], [0.0, 5.649, 4.986], [0.0, 7.063, 6.981], [1.993, 8.481, 6.985], [1.997, 9.888, 4.986], [3.995, 11.3, 0.997], [3.995, 1.414, 2.991], [5.997, 2.818, 2.988], [5.993, 4.238, 0.997], [3.995, 11.3, 4.986], [3.995, 1.414, 6.981], [5.997, 2.818, 6.985], [5.998, 4.231, 4.986], [3.995, 5.65, 0.997], [3.995, 7.07, 2.987], [5.997, 8.481, 2.988], [6.02, 9.91, 0.997], [3.995, 5.649, 4.986], [3.995, 7.07, 6.985], [5.997, 8.481, 6.985], [5.993, 9.888, 4.986], [7.99, 11.299, 8.975], [0.0, 1.39, 10.943], [1.993, 2.818, 10.966], [1.998, 4.238, 8.975], [0.0, 11.299, 12.964], [0.0, 1.39, 14.986], [1.993, 2.818, 14.963], [1.993, 4.231, 12.964], [0.0, 5.649, 8.975], [0.0, 7.063, 10.97], [1.993, 8.481, 10.966], [1.971, 9.91, 8.975], [0.0, 5.649, 12.964], [0.0, 7.063, 14.959], [1.993, 8.481, 14.963], [1.997, 9.888, 12.964], [3.995, 11.3, 8.975], [3.995, 1.414, 10.969], [5.997, 2.818, 10.966], [5.993, 4.238, 8.975], [3.995, 11.3, 12.964], [3.995, 1.414, 14.959], [5.997, 2.818, 14.963], [5.998, 4.231, 12.964], [3.995, 5.65, 8.975], [3.995, 7.07, 10.965], [5.997, 8.481, 10.966], [6.02, 9.91, 8.975], [3.995, 5.649, 12.964], [3.995, 7.07, 14.963], [5.997, 8.481, 14.963], [5.993, 9.888, 12.964], [7.967, 0.023, 16.942], [0.013, 1.413, 18.874], [1.969, 2.776, 18.9], [1.988, 4.209, 16.967], [7.963, 0.028, 20.861], [7.979, 1.39, 22.857], [1.967, 2.777, 22.83], [1.979, 4.208, 20.835], [7.961, 5.645, 16.968], [7.978, 7.08, 18.901], [1.967, 8.457, 18.896], [1.959, 9.921, 16.942], [7.989, 5.668, 20.835], [7.981, 7.078, 22.828], [1.994, 8.481, 22.833], [2.015, 9.92, 20.86], [4.019, 11.271, 16.948], [3.978, 1.414, 18.923], [6.02, 2.808, 18.875], [6.001, 4.23, 16.943], [4.023, 11.281, 20.855], [4.009, 1.388, 22.807], [6.026, 2.813, 22.856], [6.009, 4.232, 20.861], [4.023, 5.607, 16.942], [4.008, 7.079, 18.892], [6.025, 8.51, 18.902], [6.03, 9.927, 16.947], [3.995, 5.632, 20.861], [4.005, 7.074, 22.838], [5.997, 8.536, 22.829], [5.979, 9.928, 20.855], [7.967, 0.023, 24.797], [0.013, 1.413, 26.728], [1.969, 2.776, 26.755], [1.988, 4.209, 24.822], [7.963, 0.028, 28.716], [7.979, 1.39, 30.712], [1.967, 2.777, 30.684], [1.979, 4.208, 28.69], [7.961, 5.645, 24.823], [7.978, 7.08, 26.756], [1.967, 8.457, 26.751], [1.959, 9.921, 24.797], [7.989, 5.668, 28.689], [7.981, 7.078, 30.683], [1.994, 8.481, 30.688], [2.015, 9.92, 28.715], [4.019, 11.271, 24.803], [3.978, 1.414, 26.778], [6.02, 2.808, 26.73], [6.001, 4.23, 24.798], [4.023, 11.281, 28.709], [4.009, 1.388, 30.662], [6.026, 2.813, 30.711], [6.009, 4.232, 28.716], [4.023, 5.607, 24.797], [4.008, 7.079, 26.747], [6.025, 8.51, 26.756], [6.03, 9.927, 24.802], [3.995, 5.632, 28.716], [4.005, 7.074, 30.693], [5.997, 8.536, 30.683], [5.979, 9.928, 28.71]]}, "superlattice_after_relaxing": {"cell_A": [[7.99, 0.0, 0.0], [0.0, 11.3, 0.0], [0.0, 0.0, 31.665]], "symbols": ["Si", "Ge", "Ge", "Ge", "Ge", "Ge", "Ge", "Ge", "Ge", "Ge", "Ge", "Ge", "Ge", "Ge", "Ge", "Ge", "Ge", "Ge", "Ge", "Ge", "Ge", "Ge", "Ge", "Ge", "Ge", "Ge", "Ge", "Ge", "Ge", "Ge", "Ge", "Ge", "Si", "Ge", "Ge", "Ge", "Ge", "Ge", "Ge", "Ge", "Ge", "Ge", "Ge", "Ge", "Ge", "Ge", "Ge", "Ge", "Ge", "Ge", "Ge", "Ge", "Ge", "Ge", "Ge", "Ge", "Ge", "Ge", "Ge", "Ge", "Ge", "Ge", "Ge", "Ge", "Si", "Si", "Si", "Ge", "Ge", "Si", "Ge", "Ge", "Ge", "Si", "Ge", "Ge", "Ge", "Ge", "Ge", "Ge", "Ge", "Ge", "Ge", "Si", "Si", "Ge", "Ge", "Ge", "Ge", "Ge", "Ge", "Si", "Ge", "Ge", "Ge", "Si", "Si", "Si", "Si", "Ge", "Ge", "Si", "Ge", "Ge", "Ge", "Si", "Ge", "Ge", "Ge", "Ge", "Ge", "Ge", "Ge", "Ge", "Ge", "Si", "Si", "Ge", "Ge", "Ge", "Ge", "Ge", "Ge", "Si", "Ge", "Ge", "Ge", "Si"], "positions_A": [[7.989, 11.322, 0.975], [0.0, 1.395, 2.959], [1.991, 2.828, 2.989], [1.996, 4.232, 0.985], [0.0, 11.303, 4.983], [-0.001, 1.392, 7.008], [1.992, 2.82, 6.989], [1.993, 4.236, 4.991], [-0.003, 5.653, 0.992], [0.001, 7.061, 2.993], [1.99, 8.486, 2.993], [1.966, 9.923, 1.011], [-0.001, 5.654, 4.993], [-0.001, 7.068, 6.986], [1.992, 8.486, 6.99], [1.997, 9.89, 4.992], [3.996, 11.303, 1.003], [3.994, 1.422, 2.993], [5.999, 2.824, 2.997], [5.994, 4.23, 1.0], [3.994, 11.304, 4.987], [3.995, 1.416, 6.984], [5.997, 2.821, 6.991], [5.997, 4.237, 4.995], [3.998, 5.648, 0.998], [3.994, 7.071, 2.988], [6.0, 8.483, 2.98], [6.024, 9.92, 0.992], [3.995, 5.656, 4.992], [3.995, 7.076, 6.989], [5.997, 8.488, 6.989], [5.993, 9.89, 4.984], [7.99, 11.305, 8.978], [-0.0, 1.391, 10.948], [1.992, 2.823, 10.974], [1.997, 4.241, 8.98], [-0.003, 11.301, 12.973], [-0.011, 1.394, 14.994], [1.989, 2.814, 14.973], [1.994, 4.236, 12.977], [-0.001, 5.654, 8.981], [0.001, 7.068, 10.977], [1.992, 8.489, 10.966], [1.968, 9.917, 8.977], [-0.004, 5.652, 12.97], [-0.008, 7.056, 14.971], [1.989, 8.468, 14.958], [1.998, 9.889, 12.969], [3.994, 11.303, 8.978], [3.994, 1.416, 10.973], [5.997, 2.819, 10.972], [5.992, 4.24, 8.982], [3.997, 11.307, 12.972], [4.004, 1.419, 14.97], [6.0, 2.847, 14.985], [5.995, 4.235, 12.968], [3.995, 5.654, 8.978], [3.993, 7.076, 10.965], [5.997, 8.485, 10.976], [6.021, 9.916, 8.983], [3.998, 5.659, 12.965], [4.003, 7.066, 14.972], [6.001, 8.503, 15.004], [5.991, 9.887, 12.981], [7.968, 0.001, 16.964], [0.013, 1.405, 18.878], [1.97, 2.765, 18.898], [1.989, 4.212, 16.98], [7.963, 0.025, 20.865], [7.98, 1.386, 22.859], [1.966, 2.772, 22.826], [1.979, 4.201, 20.83], [7.963, 5.641, 16.975], [7.977, 7.082, 18.9], [1.969, 8.454, 18.89], [1.961, 9.911, 16.928], [7.989, 5.664, 20.829], [7.981, 7.073, 22.823], [1.995, 8.477, 22.828], [2.015, 9.919, 20.854], [4.019, 11.268, 16.94], [3.979, 1.405, 18.92], [6.02, 2.799, 18.863], [6.0, 4.236, 16.94], [4.024, 11.277, 20.854], [4.009, 1.385, 22.805], [6.027, 2.808, 22.851], [6.011, 4.224, 20.852], [4.021, 5.608, 16.941], [4.01, 7.079, 18.891], [6.024, 8.51, 18.908], [6.029, 9.92, 16.953], [3.996, 5.624, 20.854], [4.006, 7.069, 22.833], [5.998, 8.532, 22.824], [5.98, 9.927, 20.857], [7.967, 0.019, 24.795], [0.013, 1.409, 26.722], [1.969, 2.769, 26.746], [1.988, 4.205, 24.817], [7.965, 0.026, 28.708], [7.988, 1.384, 30.705], [1.968, 2.778, 30.675], [1.977, 4.202, 28.677], [7.961, 5.641, 24.817], [7.977, 7.076, 26.75], [1.966, 8.45, 26.75], [1.96, 9.917, 24.795], [7.993, 5.665, 28.684], [7.988, 7.085, 30.672], [1.997, 8.495, 30.693], [2.013, 9.92, 28.709], [4.02, 11.267, 24.799], [3.979, 1.411, 26.774], [6.022, 2.805, 26.722], [6.002, 4.226, 24.791], [4.021, 11.274, 28.702], [4.001, 1.383, 30.651], [6.024, 2.784, 30.69], [6.012, 4.227, 28.711], [4.024, 5.603, 24.794], [4.011, 7.075, 26.746], [6.027, 8.508, 26.746], [6.031, 9.923, 24.795], [3.992, 5.622, 28.715], [3.997, 7.079, 30.684], [5.993, 8.516, 30.644], [5.981, 9.929, 28.694]]}, "run_times": ["r²SCAN+rVV10 relaxation of a strained layer in VASP, 2 runs (32 atoms): 1,341 to 2,300 s each on 16 vCPUs (AMD EPYC).", "r²SCAN and HSE06 levels of a strained layer in VASP, 2 runs (32 atoms): 2,249 to 3,986 s each on 16 vCPUs (AMD EPYC).", "r²SCAN levels of a strained layer, without and with spin–orbit coupling, in VASP, 2 runs (32 atoms): 663 to 894 s each on 16 vCPUs (Intel Xeon).", "r²SCAN relaxation of the superlattice in VASP (128 atoms): 2,846 s on 60 vCPUs (AMD EPYC)."]}